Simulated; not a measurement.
{"formula": "RhSiTe3", "space_group": "R-3", "property": "refractive index and optical absorption", "method": {"name": "r²SCAN+rVV10 by independent particles, moved to HSE06's gap, without excitons, local fields, phonons or spin–orbit coupling", "program": "dft", "known_error": "In our tests on 54 crystals with direct gaps over 1.2 eV, it missed the refractive index measured below the gap by 3% on average, while Abbe numbers were about a quarter too high, and absorption near the edge was often only half the measured."}, "notes": ["Local fields would lower the index and the absorption most for light polarised perpendicular to its layers. In our tests on four layered semiconductors, that index less the one within the layers was 0.2 to 0.6 too high, so a large birefringence may be half the real one, and a small one many times too small or of the wrong sign. If p, d or f levels of Te form a band edge, spin–orbit coupling mixes them, which can brighten a weak or forbidden transition, though not one that parity forbids.", "The onsets share the error of HSE06's gap. In our tests on 13 compounds of Ru, Rh or Os without moments, to which it gave under 2.3 eV, HSE06's gap was always wider than the measured one, by 0.35 eV on average.", "Coordinates of k are in the reciprocal axes of the conventional cell.", "The remaining notes are on the crystal's structure and ground state.", "Without spin–orbit coupling, a narrow gap in r²SCAN+rVV10 of a compound of Sb, Te, Hg or Tl can be too wide as well as too narrow.", "With spin–orbit coupling a gap in r²SCAN+rVV10 is usually too narrow, so it needn't be nearer the real one than the gap without."], "caution": "Some of these results are doubtful; see the notes after them.", "values": {"refractive_index_at_long_wavelengths": 3.77, "electronic_permittivity": 14.2, "refractive_index_at_589_nm": 4.29, "refractive_index_at_589_nm_by_polarisation": {"across c": 4.68, "along c": 3.38}, "birefringence_at_long_wavelengths": 0.455, "birefringence_at_589_nm": 1.305, "abbe_number": null, "onset_of_direct_absorption_at_1_per_μm_eV": 1.4, "onset_above_band_gap_eV": 0.56, "onset_of_direct_absorption_at_10_per_μm_eV": 1.6, "direct_absorption_at_589_nm_per_μm": 24, "efficiency_of_an_ideal_solar_cell_0.5_μm_thick_by_direct_absorption_percent": 16.2}, "structure": {"cell": {"a": 6.754, "c": 20.093}, "sites": [["Rh", "6c", 0, 0, 0.1654], ["Si", "6c", 0, 0, 0.4435], ["Te", "18f", 0.0039, 0.3718, 0.4196]], "relaxed_in": "r²SCAN+rVV10", "starting_structure": "a calculated one from the Alexandria database"}, "ground_state": {"method": "r²SCAN+rVV10", "program": "dft", "energy_above_hull_meV_per_atom": 31, "magnetic_order": "none"}, "notes_on_the_results": {"notes": ["Every transition is moved up by 0.52 eV, which makes the least direct gap 1.39 eV, as in HSE06. The band gap in HSE06 is 0.83 eV, and without phonons nothing is absorbed between the two.", "The transition across r²SCAN+rVV10's least direct gap, at a point near k = (0.2, 0.18, 0.92), is weak: its Kane energy 2|p|²/m is 0.42 eV, as a mean over polarisations (0.09 across c and 1.1 along c). The first transition at that point whose mean Kane energy is 1 eV or more lies 0.37 eV higher.", "The polarisations' onsets lie close together: their spread, from where one reaches 1 per μm to where all do, is 0.06 eV.", "Up to 8 eV, the mean ε₂, smoothed, has peaks of 16 at 2.9 eV and 13 at 5.7 eV.", "Light of 589 nm lies above the direct gap, so the index there is the real part of a complex one, which we haven't tested and which can change fast with the wavelength. The mean index doesn't rise from 656 nm to 486, where it is 4.44 and 4.16, so it has no Abbe number.", "Sunlight (AM1.5G) offers 52.7 mA/cm² above the band gap of 0.83 eV, of which a film 500 nm thick on a mirror, with no reflection at its front, absorbs 32.8 by direct transitions. With only the radiative loss of a perfect absorber with that gap, a film's efficiency would be 16.2%. With so indirect a gap a real film also absorbs with a phonon's help, as silicon does, and could be far more efficient.", "Spin–orbit coupling, which is left out, narrows the least direct gap by 0.10 eV, and may move the onsets by as much. A solar cell's efficiency could be far from this one."]}, "run_times": {"this_property": ["HSE06 single point with band energies (10 atoms, 4×4×4 k-mesh, bands at 4 k-points): 33 s on 16 vCPUs (AMD EPYC).", "HSE06 single point (10 atoms, 4×4×4 k-mesh): 57 s on 16 vCPUs (AMD EPYC).", "r²SCAN+rVV10 single point with independent-particle optics, 2 runs (10 atoms, 162 k-points): 33 s (1 k-point for the optics, 26 empty bands) and 32 min (58 empty bands) on 4 vCPUs (AMD EPYC).", "Together these used 2.5 vCPU-hours."]}}